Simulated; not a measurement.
{"formula": "TlLa5Te4", "space_group": "I4/m", "property": "Bader charges", "method": {"name": "r²SCAN+rVV10, with Bader's analysis of the density", "program": "our DFT code", "known_error": "In our tests on over 100 crystals, our DFT code's and VASP's mean charges of an element differed by 0.01 e in the median, and by about 0.3 e at most, in perchlorates, where our DFT code's match a calculation with all the electrons."}, "notes": ["A Bader charge is not an oxidation state: in a salt it's usually smaller, and in an alloy it also counts how the atoms share the space.", "Our own script averages the atoms' charges, and gives any maximum of the density on a bond between two like atoms of a non-metal or metalloid to those atoms.", "Electrons between the atoms, as in an electride, count as an atom's unless the density has a maximum there.", "The values leave out spin–orbit coupling."], "values": {"mean_charges_e": {"Tl": -1.83, "La": 1.51, "Te": -1.43}, "mean_basin_volumes_Å3": {"Tl": 44.5, "La": 25.0, "Te": 43.0}}, "structure": {"cell": {"a": 10.266, "c": 6.476}, "sites": [["Tl", "2a", 0, 0, 0], ["La", "2b", 0, 0, 0.5], ["La", "8h", 0.099, 0.2953, 0], ["Te", "8h", 0.1985, 0.5983, 0]], "relaxed_in": "r²SCAN+rVV10", "starting_structure": "a calculated one from the Alexandria database"}, "ground_state": {"method": "r²SCAN+rVV10", "program": "our DFT code", "energy_above_hull_meV_per_atom": 0, "magnetic_order": "none"}, "run_times": {"this_property": ["Our DFT code, r²SCAN+rVV10 single point with Bader charges (10 atoms, 256 k-points): 17 s on 16 vCPUs (Intel Xeon)."]}}